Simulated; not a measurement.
{"formula": "LiCa2MnH6", "space_group": "Fm-3m", "property": "electric field gradients and quadrupole couplings", "method": {"name": "r²SCAN", "program": "dft", "known_error": "In our tests on 74 crystals, 83 quadrupole couplings of various elements lay typically 10% from the measured ones, and within 25% four times in five, though small ones can be far off."}, "notes": ["The gradients are for atoms at rest. Vzz is the tensor's principal value of largest size. A coupling is the size of eQVzz/h, for the isotope's tabulated quadrupole moment Q (Stone, IAEA, INDC(NDS)-0833, 2021).", "Our tests had no ²H.", "The remaining notes are on the crystal's structure and ground state.", "The gap in r²SCAN is typically 20 to 30% too narrow, by our tests."], "values": {"sites": {"Li": {"Vzz_1e21_V_per_m2": 0.0}, "Ca": {"Vzz_1e21_V_per_m2": 0.0}, "Mn": {"Vzz_1e21_V_per_m2": 0.0}, "H": {"Vzz_1e21_V_per_m2": 0.91, "asymmetry": 0.0, "Vzz_axis": "along ⟨100⟩ (along its bonds to Li and Mn)", "isotope": "2H", "quadrupole_coupling_size_MHz": 0.063, "highest_NQR_line_MHz": 0.047}}}, "structure": {"cell": {"a": 7.117}, "sites": [["Li", "4a", 0, 0, 0], ["Ca", "8c", 0.25, 0.25, 0.25], ["Mn", "4b", 0.5, 0.5, 0.5], ["H", "24e", 0.2634, 0, 0]], "relaxed_in": "r²SCAN", "starting_structure": "a calculated one from the Open Quantum Materials Database"}, "ground_state": {"method": "r²SCAN", "program": "dft", "energy_above_hull_meV_per_atom": 0, "magnetic_order": "none"}, "notes_on_the_results": {"notes": ["Among the atoms of H, Vzz lies along 3 different directions."]}, "run_times": {"this_property": ["r²SCAN single point with electric field gradients (10 atoms, 432 k-points): 5 s on 4 vCPUs (Intel Xeon)."]}}